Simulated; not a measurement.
{"material": "amorphous Al₀.₈Si₀.₂O₁.₆ on GaN", "family": "amorphous insulators on GaN and silicon carbide", "design": {"channel": "GaN", "host": "Al", "guest": "Si", "share": 0.2, "nitrogen": 0}, "what": "one cell of amorphous Al₀.₈Si₀.₂O₁.₆", "formula": "Al36O72Si9", "method": "Quenched from the melt with the learned potential PET-MAD, which also gave the vibrations, and relaxed with its cell in r²SCAN (our DFT code). The gap with vibrations is from one snapshot, so its difference from the gap at rest is noisy. A gap is at Γ. It passes over one filled level for every 20 anions, and up to as many empty ones that are spread over fewer than ten atoms. Our DFT code is version 0.2.0, and VASP is version 6.6.1, in our patched build r10. PET-MAD gives forces in two ways, as the gradient of its energy and by a quicker direct prediction, which needn't agree with it. This cell was quenched with the gradient, and the glasses in the method's own check against measurements with the direct forces. The optical permittivity is from r²SCAN in VASP.", "check_against_measurements": {"summary": "Barriers for holes were compared with 18 photoemission values from three groups, mostly of simple oxides on GaN. A change of insulator within one group's values was 0.63 eV off, against 1.03 eV for predicting no change, but among the metal oxides alone it was hardly better than predicting no change. Barriers for electrons failed the same check (1.6 eV off, no better than no change), and oxynitrides, the interface's own dipole and the other properties are unchecked.", "properties": {"barrier for holes": {"bar": "missed, with an error in a change of 0.63 eV, where 0.5 was allowed and predicting no change gives 1.03", "least_change_taken_as_resolved": "0.65 eV"}}, "failed": {"barrier for electrons": "an error in a change of 1.63 eV, against a bar of 0.50 and 1.60 for predicting no change"}}, "known_limit": "Against 12 measured cases on GaN and SiC, ten of this method's conduction edges were within about 0.8 eV, as often high as low. MgO's was about 3 eV too low, and that of an oxide of Al and Ti 1.5 eV too high. So a change in the barrier for electrons between insulators was no better than predicting none.", "caveats": ["By our own rule, a cell is partly crystallised if its cations' strongest Bragg peak is over half a perfect crystal's. Glassy ones have 0.15 to 0.4 of it, and some lie between.", "The hybrid's gaps of these glasses can miss those of real films by about 2 eV either way. Silica's is 9.9 eV against a measured 8.9 (Afanas'ev and Stesmans, 2000), and MgO's barriers on GaN are 2.3 eV for holes and 0.1 for electrons, against a measured 1.2 and 2.8 (Supardan and colleagues, 2019)."], "quench_ps": 13.8, "partly_crystallised": false, "density_g_cm3": 2.866, "optical_permittivity_zz": 2.616, "gap_ev": {"r2scan": 4.563, "hse06": 5.69, "dielectric_dependent_pbe0": 7.797, "dielectric_dependent_pbe0_with_vibrations": 7.657}, "cations": {"Al": {"anions_around": 4.5, "median_bond_angstrom": 1.807}, "Si": {"anions_around": 4.0, "median_bond_angstrom": 1.61}}, "largest_force_left_ev_angstrom": 0.017, "structure_from_learned_potential": {"lattice_angstrom": [[11.148, 0.0, 0.0], [0.0, 11.148, 0.0], [0.0, 0.0, 11.148]], "sites_fractional": [["Al", 0.983, 0.1933, 0.5941], ["O", 0.7993, 0.8132, 0.3622], ["Al", 0.3883, 0.2773, 0.2128], ["O", 0.7412, 0.4033, 0.5627], ["O", 0.859, 0.4343, 0.3148], ["O", 0.5226, 0.5206, 0.9535], ["O", 0.2369, 0.2459, 0.2239], ["Al", 0.4968, 0.1583, 0.6792], ["O", 0.9744, 0.4703, 0.5361], ["Al", 0.1493, 0.6711, 0.9914], ["O", 0.1175, 0.111, 0.6079], ["O", 0.4724, 0.1395, 0.1974], ["O", 0.7091, 0.8692, 0.6095], ["O", 0.0457, 0.887, 0.7053], ["Al", 0.4089, 0.9888, 0.1723], ["O", 0.6516, 0.0251, 0.0181], ["O", 0.6322, 0.119, 0.6005], ["O", 0.1048, 0.947, 0.9284], ["O", 0.4727, 0.8806, 0.6639], ["O", 0.0185, 0.9053, 0.4319], ["O", 0.9136, 0.1338, 0.2762], ["O", 0.2203, 0.5406, 0.4627], ["O", 0.3855, 0.3966, 0.3131], ["O", 0.9785, 0.0043, 0.0844], ["O", 0.6061, 0.5406, 0.7325], ["Al", 0.2019, 0.5947, 0.7672], ["Si", 0.8728, 0.2606, 0.8288], ["O", 0.5961, 0.7817, 0.8808], ["Al", 0.6042, 0.8673, 0.7385], ["Al", 0.5712, 0.3853, 0.0253], ["Si", 0.3409, 0.5882, 0.5255], ["O", 0.2078, 0.1667, 0.8876], ["Al", 0.2172, 0.3285, 0.8341], ["O", 0.0559, 0.1986, 0.0924], ["O", 0.9557, 0.7948, 0.1814], ["O", 0.115, 0.4564, 0.7962], ["Al", 0.9943, 0.5294, 0.2463], ["Al", 0.7196, 0.4104, 0.2491], ["O", 0.993, 0.6346, 0.3703], ["O", 0.372, 0.392, 0.8305], ["O", 0.158, 0.7786, 0.317], ["Al", 0.0454, 0.8622, 0.0629], ["Al", 0.88, 0.371, 0.4577], ["O", 0.8981, 0.0592, 0.6002], ["Al", 0.6202, 0.869, 0.0231], ["O", 0.6987, 0.0346, 0.2711], ["O", 0.1293, 0.0387, 0.269], ["O", 0.2124, 0.3759, 0.9959], ["Al", 0.0746, 0.5862, 0.4994], ["O", 0.271, 0.9514, 0.7766], ["Al", 0.3553, 0.4625, 0.9743], ["O", 0.3605, 0.6892, 0.2311], ["O", 0.6074, 0.4815, 0.327], ["Al", 0.0686, 0.1034, 0.9544], ["Al", 0.4251, 0.7831, 0.3428], ["Al", 0.1482, 0.2916, 0.3596], ["Al", 0.8637, 0.7092, 0.0696], ["Al", 0.6497, 0.2702, 0.5458], ["Al", 0.052, 0.9618, 0.5724], ["O", 0.3811, 0.7169, 0.48], ["O", 0.7009, 0.4382, 0.0962], ["Al", 0.9892, 0.4826, 0.6964], ["Al", 0.6199, 0.137, 0.1331], ["Al", 0.3324, 0.062, 0.8902], ["O", 0.8816, 0.3704, 0.9226], ["O", 0.5807, 0.8059, 0.3728], ["O", 0.4281, 0.3673, 0.0861], ["O", 0.5306, 0.3113, 0.664], ["O", 0.3477, 0.9254, 0.308], ["O", 0.9529, 0.1482, 0.8657], ["O", 0.3626, 0.1027, 0.6136], ["O", 0.6864, 0.9924, 0.7921], ["O", 0.7333, 0.7996, 0.1113], ["O", 0.4544, 0.4887, 0.519], ["O", 0.4781, 0.1116, 0.829], ["O", 0.9956, 0.7323, 0.9764], ["O", 0.012, 0.2666, 0.4548], ["Al", 0.338, 0.9403, 0.6288], ["O", 0.7805, 0.2232, 0.4432], ["Si", 0.2206, 0.7099, 0.207], ["Si", 0.0214, 0.0905, 0.1917], ["Si", 0.4993, 0.4139, 0.3954], ["O", 0.2211, 0.927, 0.5255], ["O", 0.6107, 0.2359, 0.0019], ["Si", 0.2431, 0.1886, 0.5867], ["Si", 0.7769, 0.1518, 0.3148], ["O", 0.8434, 0.5386, 0.7275], ["O", 0.1385, 0.598, 0.154], ["O", 0.3375, 0.5733, 0.6762], ["O", 0.0803, 0.3945, 0.253], ["O", 0.2539, 0.2302, 0.4523], ["O", 0.9043, 0.5581, 0.119], ["O", 0.708, 0.2466, 0.2243], ["O", 0.7131, 0.6352, 0.543], ["O", 0.5352, 0.8876, 0.1591], ["Al", 0.96, 0.7914, 0.3385], ["Al", 0.1468, 0.3247, 0.1235], ["O", 0.7382, 0.2166, 0.8022], ["O", 0.1756, 0.7412, 0.836], ["Si", 0.1437, 0.8782, 0.8064], ["O", 0.1952, 0.7976, 0.0869], ["Al", 0.6984, 0.7748, 0.4805], ["O", 0.5465, 0.2832, 0.4314], ["Al", 0.6386, 0.1203, 0.8867], ["Al", 0.1893, 0.9255, 0.367], ["Al", 0.4569, 0.4484, 0.7028], ["Al", 0.8228, 0.4837, 0.0062], ["O", 0.3532, 0.0037, 0.0294], ["O", 0.087, 0.6207, 0.6522], ["O", 0.2355, 0.2948, 0.6787], ["O", 0.7651, 0.6198, 0.9509], ["Al", 0.68, 0.8672, 0.257], ["Si", 0.7302, 0.5323, 0.6399], ["O", 0.2697, 0.587, 0.9323], ["Al", 0.6227, 0.6191, 0.8815], ["Al", 0.752, 0.0217, 0.6477], ["O", 0.9379, 0.3054, 0.6992]]}, "structure_after_r2scan": {"lattice_angstrom": [[10.921, 0.031, 0.119], [0.031, 11.254, -0.082], [0.119, -0.082, 11.204]], "sites_fractional": [["Al", 0.9816, 0.1949, 0.5881], ["O", 0.8019, 0.8143, 0.3632], ["Al", 0.387, 0.2738, 0.2111], ["O", 0.7371, 0.4065, 0.5599], ["O", 0.8599, 0.435, 0.3144], ["O", 0.5234, 0.5175, 0.9564], ["O", 0.2334, 0.2388, 0.2227], ["Al", 0.4968, 0.1619, 0.6827], ["O", 0.9714, 0.4721, 0.5369], ["Al", 0.1513, 0.6748, 0.992], ["O", 0.1179, 0.1133, 0.6068], ["O", 0.4728, 0.1378, 0.199], ["O", 0.7125, 0.8699, 0.6082], ["O", 0.0456, 0.8896, 0.7075], ["Al", 0.4063, 0.9892, 0.1731], ["O", 0.6561, 0.0241, 0.0168], ["O", 0.633, 0.1215, 0.5993], ["O", 0.1051, 0.9482, 0.9308], ["O", 0.4742, 0.8746, 0.6657], ["O", 0.0206, 0.9099, 0.4333], ["O", 0.9207, 0.1333, 0.2828], ["O", 0.2191, 0.5373, 0.4638], ["O", 0.3767, 0.3897, 0.3162], ["O", 0.9665, 0.0035, 0.0838], ["O", 0.6002, 0.542, 0.733], ["Al", 0.1988, 0.5948, 0.768], ["Si", 0.8696, 0.2623, 0.8263], ["O", 0.5999, 0.7816, 0.8823], ["Al", 0.6071, 0.8653, 0.7401], ["Al", 0.5715, 0.383, 0.0261], ["Si", 0.3408, 0.5865, 0.5257], ["O", 0.205, 0.1675, 0.8863], ["Al", 0.2149, 0.3282, 0.8331], ["O", 0.0537, 0.194, 0.0918], ["O", 0.9595, 0.7946, 0.184], ["O", 0.1125, 0.4559, 0.7938], ["Al", 0.9973, 0.5318, 0.2468], ["Al", 0.7212, 0.4072, 0.247], ["O", 0.9921, 0.6355, 0.373], ["O", 0.371, 0.392, 0.8313], ["O", 0.1577, 0.7779, 0.319], ["Al", 0.0458, 0.8657, 0.0661], ["Al", 0.8801, 0.3733, 0.4558], ["O", 0.899, 0.0604, 0.5986], ["Al", 0.6242, 0.8697, 0.0246], ["O", 0.7017, 0.0348, 0.2723], ["O", 0.132, 0.0217, 0.2529], ["O", 0.2064, 0.3751, 0.9957], ["Al", 0.0715, 0.5871, 0.5016], ["O", 0.2721, 0.9541, 0.7766], ["Al", 0.3519, 0.461, 0.9751], ["O", 0.3646, 0.69, 0.2303], ["O", 0.6013, 0.4785, 0.3193], ["Al", 0.0632, 0.1036, 0.9518], ["Al", 0.4242, 0.7824, 0.3442], ["Al", 0.157, 0.3001, 0.3612], ["Al", 0.866, 0.7086, 0.0734], ["Al", 0.6476, 0.2716, 0.5439], ["Al", 0.0529, 0.9644, 0.5756], ["O", 0.3792, 0.7139, 0.4796], ["O", 0.7034, 0.4331, 0.0958], ["Al", 0.9863, 0.4822, 0.6961], ["Al", 0.624, 0.1349, 0.1338], ["Al", 0.3305, 0.0627, 0.8921], ["O", 0.8824, 0.3728, 0.9186], ["O", 0.5804, 0.8077, 0.3739], ["O", 0.424, 0.3667, 0.0873], ["O", 0.527, 0.3123, 0.6605], ["O", 0.3481, 0.9239, 0.3091], ["O", 0.9476, 0.1493, 0.8645], ["O", 0.3665, 0.1009, 0.6129], ["O", 0.6853, 0.9939, 0.79], ["O", 0.7363, 0.8011, 0.1132], ["O", 0.4545, 0.4867, 0.5163], ["O", 0.4766, 0.1152, 0.8307], ["O", 0.997, 0.7357, 0.9778], ["O", 0.0162, 0.2719, 0.4538], ["Al", 0.3415, 0.9408, 0.6284], ["O", 0.7827, 0.2252, 0.444], ["Si", 0.2227, 0.7118, 0.206], ["Si", 0.0215, 0.0853, 0.1887], ["Si", 0.4957, 0.4102, 0.3926], ["O", 0.2238, 0.9273, 0.5259], ["O", 0.6103, 0.2331, 0.0066], ["Si", 0.2467, 0.1877, 0.5849], ["Si", 0.7791, 0.1517, 0.3165], ["O", 0.8377, 0.5397, 0.7274], ["O", 0.1403, 0.6016, 0.1537], ["O", 0.3361, 0.5714, 0.6754], ["O", 0.087, 0.399, 0.2535], ["O", 0.2578, 0.2259, 0.4505], ["O", 0.9059, 0.5591, 0.1208], ["O", 0.7136, 0.2441, 0.2241], ["O", 0.7094, 0.6376, 0.5439], ["O", 0.5365, 0.8907, 0.1599], ["Al", 0.9664, 0.7925, 0.34], ["Al", 0.1447, 0.3195, 0.1237], ["O", 0.7317, 0.2205, 0.803], ["O", 0.1799, 0.7435, 0.8349], ["Si", 0.1446, 0.8788, 0.8072], ["O", 0.1993, 0.7987, 0.0875], ["Al", 0.698, 0.7754, 0.4804], ["O", 0.5478, 0.2827, 0.4273], ["Al", 0.6382, 0.1198, 0.889], ["Al", 0.1879, 0.9253, 0.368], ["Al", 0.4542, 0.4486, 0.7033], ["Al", 0.8254, 0.4849, 0.0074], ["O", 0.353, 0.007, 0.0304], ["O", 0.0836, 0.6208, 0.6544], ["O", 0.2402, 0.2936, 0.678], ["O", 0.7651, 0.6187, 0.9554], ["Al", 0.6821, 0.8688, 0.2589], ["Si", 0.7257, 0.5344, 0.6379], ["O", 0.267, 0.5847, 0.9295], ["Al", 0.6228, 0.6181, 0.8835], ["Al", 0.7505, 0.022, 0.6451], ["O", 0.9353, 0.3051, 0.6964]]}, "run_times": ["r²SCAN and HSE06 on the channel's crystal in our DFT code (4 atoms): 11 s on 16 vCPUs (Intel Xeon).", "melt and quench of the insulator on the channel with PET-MAD, 10 runs (307 atoms): 1,272 to 2,550 s each on 16 vCPUs (AMD EPYC).", "r²SCAN relaxation of the stack in our DFT code, 10 runs (397 atoms): 247 to 591 s each on 16 vCPUs (AMD EPYC, Intel Xeon).", "melt, quench and vibrations of the glass with PET-MAD, on its energy's gradient, 6 runs (117 atoms): 5,749 to 5,872 s each on 4 vCPUs (AMD EPYC).", "r²SCAN relaxation of the glass in our DFT code, 6 runs (117 atoms): 71 to 146 s each on 16 vCPUs (AMD EPYC).", "levels of the glass in our DFT code, once with HSE06 and twice with dielectric-dependent PBE0, 6 runs (117 atoms): 137 to 496 s each on 16 vCPUs (AMD EPYC, Intel Xeon)."]}